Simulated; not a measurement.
{"material": "amorphous Ta₇₄Zr₂₁Si₅ oxide", "family": "optical oxide films and glasses", "design": {"base": "Ta", "second": "Si", "second_percent": 5, "third": "Zr", "third_percent": 21, "fourth": null, "fourth_percent": 0}, "nominal_atomic_percent": {"O": 70.33, "Si": 1.48, "Ta": 21.96, "Zr": 6.23}, "method": "One cell of this glass, which learned potentials quenched from the melt and DFT then relaxed. One cell's values scatter about the glass's. Springs kept the hot anions from pairing. So fast a quench leaves more disorder than a real glass has, and the composition may really crystallise or unmix. VASP then calculated the cells in r²SCAN+rVV10 at one k-point, without spin. A cell counts as relaxed if no force is over 0.15 eV/Å. A learned potential proposes how the ions follow a strain or a field, and directions in which it slides are pinned. That can leave one cell's modulus a fifth too high. The moduli are Voigt's averages, an upper bound. Neighbours are counted within 1.32 times the cation's usual distance to its three nearest anions, and their means are over the cations. The mean bond length averages each kind of bond's median. The formation energy is from the elements' crystals and molecules, whose runs had their own cutoff and k-meshes, with no correction. The electrons' responses are plain r²SCAN's. The spectrum is of independent electrons on a finer mesh, with the empty bands raised by HSE06's shift. Tauc's line is fitted where α is 30,000 to 200,000 per cm, and no gap is given where it ends well below the cells' lowest transitions. The index is at 633 nm, from ε∞ in a finite field, with that spectrum's dispersion.", "check_against_measurements": {"summary": "Against measurements on dense films and bulk glasses of oxides and oxynitrides, this method's mean error, and its root-mean-square error in a change, were: density 1% low and 5% (45 cases); Young's modulus 18% low and 21% (29 cases); index 1% high and 3% (34 cases); dielectric constant κ 3% low and 37% (76 cases); Tauc gap 13% low and 23% (31 cases, and 1 with no value). Over amorphous materials of all sorts, they were 1% high and 2% for 50 bond lengths, and 1% high and 13% for 53 coordination numbers. No formation energy or thermal conductivity was compared.", "properties": {"density": {"bar": "met", "least_change_taken_as_resolved": "12%"}, "Young's modulus": {"bar": "missed, with an error in a change of 21% (23% among films), against a bar of 11% and 64% for predicting no change", "least_change_taken_as_resolved": "26%"}, "refractive index": {"bar": "missed, with an error in a change of 4.1% among films, against a bar of 3.5% and 19% for predicting no change", "least_change_taken_as_resolved": "7%"}, "dielectric constant κ": {"bar": "missed, with an error in a change of 37% (45% among films), against a bar of 15% and 90% for predicting no change", "least_change_taken_as_resolved": "57%"}, "Tauc gap": {"bar": "missed, with an error in a change of 23%, against a bar of 9% and 39% for predicting no change", "least_change_taken_as_resolved": "26%"}, "mean bond length": {"bar": "missed, with an error in a change of 2.7% among films, against a bar of 2% and 22% for predicting no change", "least_change_taken_as_resolved": "4%"}, "mean coordination number": {"bar": "missed, with an error in a change of 13% (15% among films), against a bar of 10% and 69% for predicting no change", "least_change_taken_as_resolved": "17%"}}}, "atoms_in_the_cell": {"O": 69, "Si": 1, "Ta": 22, "Zr": 6}, "density_g_per_cm3": 6.946, "youngs_modulus_gpa": 102.178, "mean_coordination": 5.931, "mean_bond_length_angstrom": 2.0, "formation_energy_ev_per_atom": -3.133, "static_dielectric_constant": 17.377, "refractive_index": 2.085, "tauc_gap_ev": 4.618, "bulk_modulus_gpa": 88.081, "shear_modulus_gpa": 39.099, "electronic_dielectric_constant": 4.175, "hse06_gap_between_levels_at_gamma_ev": 4.808, "failures": [], "structure_from_the_learned_potential": {"cubic_cell_side_angstrom": 11.413, "positions_angstrom": {"O": [[7.503, 10.045, 7.014], [3.794, 4.859, 2.806], [2.368, 2.632, 10.132], [7.994, 2.47, 10.99], [2.815, 6.523, 7.363], [3.482, 5.33, 5.209], [10.357, 6.879, 2.288], [9.372, 0.803, 8.061], [10.928, 10.016, 9.597], [8.453, 6.476, 8.132], [1.469, 11.333, 3.664], [10.211, 8.576, 4.264], [1.687, 10.437, 11.23], [8.161, 8.483, 1.558], [8.168, 2.023, 3.683], [3.316, 0.835, 5.698], [5.405, 7.923, 7.837], [3.203, 9.357, 6.798], [8.243, 4.042, 6.774], [5.128, 11.288, 7.349], [7.529, 1.503, 6.527], [6.432, 6.16, 5.874], [7.195, 9.577, 4.588], [9.423, 11.229, 4.316], [0.255, 7.069, 5.947], [1.663, 3.761, 5.636], [4.736, 0.336, 11.165], [5.182, 2.96, 10.901], [2.183, 8.289, 4.675], [1.019, 5.851, 3.742], [1.017, 8.576, 8.105], [11.235, 3.448, 11.016], [5.951, 3.871, 4.315], [6.105, 7.409, 10.509], [1.144, 3.878, 2.185], [10.655, 9.823, 1.485], [1.189, 11.257, 7.134], [7.116, 11.354, 9.693], [7.333, 5.818, 0.472], [2.143, 9.082, 2.078], [0.399, 1.16, 9.226], [4.153, 3.554, 7.557], [6.808, 6.46, 3.024], [1.459, 4.361, 8.304], [8.353, 7.824, 5.982], [0.907, 1.262, 0.823], [3.172, 0.397, 1.641], [10.158, 10.029, 6.738], [9.004, 7.735, 10.669], [3.181, 8.207, 9.955], [4.114, 5.418, 9.497], [4.206, 10.382, 3.467], [0.123, 7.72, 11.293], [6.651, 4.889, 9.224], [4.428, 7.312, 2.374], [5.104, 1.229, 3.231], [5.541, 9.497, 1.318], [9.522, 5.643, 4.914], [9.646, 3.826, 1.678], [9.091, 4.95, 10.414], [2.699, 2.518, 3.606], [6.659, 0.847, 1.255], [10.629, 1.596, 2.773], [4.821, 7.884, 4.778], [10.509, 3.191, 8.102], [10.155, 2.118, 5.359], [6.16, 2.065, 8.808], [3.052, 0.018, 9.088], [6.746, 3.61, 1.687]], "Si": [[9.621, 1.36, 3.999]], "Ta": [[10.956, 11.076, 8.126], [1.831, 7.906, 6.594], [4.607, 7.237, 9.355], [8.207, 5.896, 6.348], [10.84, 6.758, 4.198], [3.448, 8.627, 3.34], [3.117, 11.134, 7.26], [9.959, 8.162, 0.983], [5.206, 3.787, 9.221], [3.112, 0.762, 3.85], [0.615, 3.004, 9.384], [9.232, 2.433, 6.956], [2.726, 4.588, 6.92], [11.355, 2.808, 1.422], [8.248, 4.093, 0.518], [8.987, 9.625, 5.269], [6.886, 0.226, 7.758], [6.433, 1.371, 10.715], [7.957, 6.389, 9.973], [2.311, 4.413, 3.802], [5.077, 11.224, 1.637], [6.471, 2.58, 3.179]], "Zr": [[5.183, 5.894, 3.97], [6.447, 7.549, 1.436], [1.167, 8.836, 10.13], [2.654, 0.814, 10.892], [6.305, 8.399, 6.003], [0.99, 10.727, 1.776]]}}, "structure_relaxed_by_dft": {"cubic_cell_side_angstrom": 11.061, "positions_angstrom": {"O": [[7.687, 9.473, 6.939], [4.303, 4.187, 3.163], [2.784, 2.765, 9.592], [7.802, 1.939, 10.948], [3.196, 6.228, 7.389], [2.878, 5.725, 5.057], [10.045, 7.111, 2.547], [8.839, 0.849, 8.228], [10.651, 9.71, 9.065], [7.557, 6.085, 7.714], [1.276, 0.367, 3.679], [9.557, 8.361, 4.876], [1.678, 10.299, 10.895], [7.821, 8.471, 1.357], [7.728, 2.132, 3.053], [3.264, 0.995, 5.617], [5.383, 7.79, 7.699], [3.368, 8.947, 6.492], [8.021, 3.583, 6.79], [5.318, 10.6, 6.924], [7.531, 0.938, 6.076], [5.214, 4.98, 6.146], [6.85, 9.636, 4.505], [9.091, 11.014, 3.659], [0.291, 6.595, 6.043], [2.72, 3.295, 4.934], [4.591, 10.714, 0.064], [4.818, 2.082, 10.849], [1.685, 8.186, 4.574], [0.528, 5.231, 3.848], [1.328, 8.061, 7.934], [0.26, 3.737, 10.368], [6.658, 4.292, 4.316], [5.961, 6.96, 10.105], [1.486, 4.745, 1.465], [10.23, 9.802, 1.184], [1.345, 10.704, 7.056], [7.008, 10.37, 9.634], [7.575, 5.781, 0.5], [1.716, 9.155, 2.078], [0.92, 1.106, 9.181], [4.326, 2.985, 7.442], [6.066, 6.329, 2.587], [1.74, 4.112, 7.507], [6.637, 6.917, 5.304], [1.123, 1.638, 0.551], [3.037, 0.67, 1.756], [9.943, 11.019, 6.199], [8.86, 7.628, 10.128], [3.191, 7.875, 9.914], [4.186, 4.996, 9.364], [3.725, 10.267, 3.677], [0.18, 7.457, 11.046], [6.537, 4.074, 9.7], [3.121, 6.501, 2.712], [4.831, 1.514, 3.243], [4.712, 8.777, 1.869], [8.922, 5.543, 5.034], [9.569, 3.868, 1.288], [8.941, 4.672, 9.767], [1.753, 2.82, 2.817], [6.495, 0.22, 1.551], [10.385, 1.657, 2.225], [4.445, 7.886, 4.508], [10.72, 2.372, 7.478], [9.671, 2.324, 4.723], [6.097, 1.515, 8.781], [3.436, 0.179, 8.754], [6.385, 3.685, 1.361]], "Si": [[9.212, 1.538, 3.352]], "Ta": [[10.79, 0.092, 7.986], [1.99, 7.393, 6.357], [4.364, 6.863, 8.936], [7.253, 5.253, 6.036], [10.308, 6.585, 4.434], [2.961, 8.393, 3.189], [3.25, 10.774, 6.977], [9.672, 8.062, 0.954], [4.911, 3.219, 9.273], [2.792, 1.392, 3.802], [1.011, 2.998, 8.855], [9.055, 2.074, 6.491], [3.341, 4.304, 6.474], [0.35, 3.247, 1.234], [8.001, 3.842, 0.205], [8.598, 9.931, 5.154], [7.018, 0.033, 7.8], [6.347, 0.706, 10.723], [7.836, 6.211, 9.605], [2.269, 4.718, 3.287], [4.735, 10.721, 2.034], [6.04, 3.055, 3.036]], "Zr": [[4.996, 5.965, 4.148], [6.217, 7.455, 1.093], [1.22, 8.611, 9.899], [2.865, 0.872, 10.574], [5.66, 8.725, 5.91], [0.752, 10.952, 1.713]]}}, "run_times": ["melt and quench on the learned potential PET-MAD-S 1.6 (with VASP's single points, to correct its pressure), 6 runs (98 to 101 atoms): 5,810 to 7,485 s each on 4 vCPUs (AMD EPYC).", "r²SCAN+rVV10 relaxation in VASP, 6 runs (98 to 101 atoms): 368 to 6,227 s each on 16 vCPUs (AMD EPYC, Intel Xeon).", "r²SCAN response to a field in VASP, 4 runs (98 to 101 atoms): 1,475 to 5,356 s each on 16 vCPUs (AMD EPYC, Intel Xeon).", "r²SCAN+rVV10 force constants in VASP, 4 runs (98 to 101 atoms): 580 to 1,008 s each on 16 vCPUs (AMD EPYC, Intel Xeon).", "r²SCAN+rVV10 elastic constants in VASP, 5 runs (98 to 101 atoms): 762 to 1,281 s each on 16 vCPUs (Intel Xeon).", "HSE06 levels in VASP, 4 runs (98 to 101 atoms): 265 to 329 s each on 16 vCPUs (AMD EPYC, Intel Xeon).", "r²SCAN optical spectrum in VASP, 4 runs (98 to 101 atoms): 528 to 1,144 s each on 16 vCPUs (AMD EPYC, Intel Xeon).", "r²SCAN response to a field in VASP (again, by damped steps, as the Born charges had missed their sum rule) (98 atoms): 6,433 s on 16 vCPUs (AMD EPYC).", "r²SCAN+rVV10 elastic constants in VASP, with no result: 3,378 s on 16 vCPUs (AMD EPYC)."]}